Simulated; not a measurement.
{"formula": "Lu4Zr3O12", "space_group": "P1", "property": "point defect", "of": {"defect": "Lu vacancy", "site": ["Lu", "1a", 0, 0, 0]}, "method": {"name": "r²SCAN supercell at one k-point, searched from several starting structures in PBEsol, corrected for its size, and set against HSE06's band edges", "program": "VASP 6.6.1, with our DFT code for the band edges and the permittivity, and pydefect 0.10.1 for the correction"}, "notes": ["At a charge of −1 or above, the vacancy's holes can bond the anions around it in many ways. So further starting structures brought those anions together, or moved one towards the empty site. The most promising new structures, if any, were also relaxed in r²SCAN, and count where it finds them clearly lower. A still lower one isn't ruled out.", "Only the nearest neighbours are listed, so longer bonds may be left out.", "The remaining notes are on the crystal's structure and ground state.", "The gap in r²SCAN is typically 20 to 30% too narrow, by our tests."], "caution": "Some of these results are doubtful; see the notes after them.", "structure": {"cell": {"a": 6.299, "b": 6.316, "c": 6.323, "alpha": 99.11, "beta": 99.59, "gamma": 99.35}, "sites": [["Lu", "1a", 0, 0, 0], ["Lu", "1a", 0.0888, 0.5499, 0.2497], ["Lu", "1a", 0.5334, 0.2961, 0.1751], ["Lu", "1a", 0.7014, 0.8251, 0.469], ["Zr", "1a", 0.2505, 0.0791, 0.5487], ["Zr", "1a", 0.3924, 0.6916, 0.8607], ["Zr", "1a", 0.7807, 0.3843, 0.7216], ["O", "1a", 0.0733, 0.5954, 0.9026], ["O", "1a", 0.2138, 0.256, 0.2942], ["O", "1a", 0.3155, 0.7618, 0.544], ["O", "1a", 0.3358, 0.0069, 0.9359], ["O", "1a", 0.4482, 0.3698, 0.7642], ["O", "1a", 0.4697, 0.6304, 0.1752], ["O", "1a", 0.5707, 0.1211, 0.4586], ["O", "1a", 0.7136, 0.7542, 0.8036], ["O", "1a", 0.817, 0.5025, 0.442], ["O", "1a", 0.8163, 0.2733, 0.0268], ["O", "1a", 0.9744, 0.125, 0.6782], ["O", "1a", 0.9806, 0.8699, 0.2945]], "relaxed_in": "r²SCAN", "starting_structure": "a guess, made by putting other elements into another crystal's structure, and relaxing or resizing it with learned potentials"}, "values": {"stable_charges": null, "transition_levels": null, "formation_energy_with_fermi_level_at_valence_band_top_eV": null, "formation_energy_with_fermi_level_in_mid_gap_eV": null}, "ground_state": {"method": "r²SCAN", "program": "our DFT code", "energy_above_hull_meV_per_atom": 0, "magnetic_order": "none"}, "notes_on_the_results": {"notes": ["Charges from +3 to −3 were calculated, in a supercell of 76 atoms whose images lie 9.6 Å apart. There, at one mean-value k-point, away from Γ, VASP relaxed 61 defect structures with PBEsol, and then, with r²SCAN, the best at each charge that the defect held. A relaxation stops, often at its first step in the second functional, once it is predicted to gain under 4 meV more in the first or 8 meV in the second, and that gain is counted. One that runs out of steps may have up to 50 meV left. The size correction (after Kumagai and Oba) uses a static permittivity of 19 to 23 by axis. Of three sites it is on the one that is lowest at a charge of −3, by 0.07 and 0.28 eV in PBEsol. Its other charges were started only there, and on another site its levels may differ. Of the four sites that Lu has, only three were calculated.", "The band edges are HSE06's, by our DFT code, 6.0 eV apart. Aligned by the mean electrostatic potential, HSE06's valence-band top lies 0.89 eV below r²SCAN's, and its conduction-band bottom 0.39 eV above r²SCAN's, whose gap is 4.67 eV with the supercell's settings. Unless it is said below, a deep level stays put while those edges move, so its depth changes by that edge's shift.", "The defect's levels aren't settled, since r²SCAN puts Lu's 4f levels so high that they make much of the valence-band top, and would take a hole that belongs elsewhere.", "What follows is what came out all the same, and none of it is settled. As the Fermi level rises through the gap, the defect's charge goes from +3 to +2, then +1, then −1, then −2, then −3. (+3/+2) lies 0.45 eV above the valence-band top and 5.51 eV below the conduction-band bottom. (+2/+1) lies 1.22 eV above the valence-band top and 4.73 eV below the conduction-band bottom. (+1/−1) lies 1.50 eV above the valence-band top and 4.45 eV below the conduction-band bottom. It takes more than one electron at once, but there the charge 0 lies 0.09 eV higher, so near that a negative U isn't shown. (−1/−2) lies 1.59 eV above the valence-band top and 4.36 eV below the conduction-band bottom. (−2/−3) lies 1.68 eV above the valence-band top and 4.28 eV below the conduction-band bottom: its hole traps itself on a single O (one with 2 Lu and 1 Zr neighbours). That comes from the closed shell's own orbital, counted from the band edge, which avoids the self-interaction that spreads such a carrier. This level moves with that edge, so HSE06's shift is no part of its depth.", "At a charge of −3, its 6 nearest O (at first 2.16 to 2.32 Å away) move about 0.2 Å outwards. At a charge of −1, its 6 nearest O (at first 2.16 to 2.32 Å away) move by up to 0.3 Å outwards and 0.4 Å inwards, and two O have formed a bond of 1.52 Å. At a charge of +1, one O atom nearby moves 2.2 Å, into the empty site, and then has 2 O at 1.44 to 1.50 Å. At a charge of +2, with one unpaired electron and 80% of the atoms' spin on three O, one O atom nearby moves 2.1 Å, into the empty site, and then has 2 O at 1.37 Å. At a charge of +3, one O atom nearby moves 1.5 Å, and then has 2 O at 1.40 to 1.63 Å, while one other O atom moves 1.2 Å towards the site, and 4 atoms have between them formed 2 O–O bonds of 1.41 Å. At a charge of −2 the defect has the trapped hole. 66% of its orbital is on one O, with 16% in all on two more O nearby. The first O's bond to Zr, of 2.03 Å, lengthens by 0.20 Å, and its 2 bonds to Lu, of 2.17 Å, lengthen by between 0.08 and 0.12 Å.", "Formation energy, not settled: 1.27 eV with the Fermi level in mid-gap (2.26 eV at the valence-band top and −7.66 eV at the conduction-band bottom), under the conditions of growth that favour the defect most, with a chemical potential, counted from the element at 0 K, of −8.08 eV for Lu, in equilibrium with O₂ gas at 1000 K and 1 bar and solid ZrO₂ from the Materials Project. Under the conditions that favour it least, it costs 6.71 eV more. Where the energy is below zero, the defect would form until it had moved the Fermi level.", "At a charge of −2 the defect can capture an electron from the conduction-band bottom, which frees 4.28 eV. Its luminescence isn't settled, since its levels aren't, so these numbers are only for information. The atoms then move, by 3.1 amu^½ Å in mass-weighted distance, and give 1.28 eV to phonons, so the emission peaks at 2.99 eV. Of that relaxation, 0.39 eV is the correction for the cell's size, mostly for the ions' polarisation beyond it. The motion and its forces are only those within the cell. By the forces that set off that motion, the phonons' mean energy is 49 meV, and so the Huang–Rhys factor is 26. That makes the band 0.59 eV wide at half its height in the cold, and 0.69 eV at 300 K. The two states' parabolas cross 1.7 eV up, which is the classical barrier to capture without light. Any error in HSE06's gap passes into these energies.", "Another form of this crystal is 2 meV per atom lower, so this one may be unstable to a distortion that this supercell can't hold."], "on_the_method": {"known_error": "This sort of defect wasn't checked systematically, but donors' levels deeper than 0.1 eV were 0.4 eV from measured ones on average, and anion vacancies' 0.6 eV; formation energies were 0.5 eV off for Schottky and Frenkel pairs, nearly all in halides, and a like calculation of neutral oxygen vacancies was 0.8 eV off."}}, "run_times": {"this_property": ["Our DFT code, r²SCAN single point (19 atoms, 48 k-points): 23 s on 4 vCPUs (AMD EPYC).", "Our DFT code, HSE06 single point with band energies (19 atoms, 3×3×3 k-mesh, bands at 9 k-points): 3.9 min on 16 vCPUs (AMD EPYC).", "Our DFT code, r²SCAN single point with band energies (19 atoms, 100 k-points, bands at 4 k-points): 18 s on 16 vCPUs (AMD EPYC).", "Our DFT code, r²SCAN DFPT Γ-point phonons, permittivity and Born charges with their ground state (19 atoms, 48 k-points, further k-points of its own for the field's response): 88 s on 16 vCPUs (AMD EPYC).", "pydefect, finite-size charge corrections, 74 runs: 2 to 7 s each on 4 vCPUs, summing to 3.1 min.", "Its runs, timed or not, include those on the perfect crystal, and any on an element, but not those behind its hull of competing phases."]}}